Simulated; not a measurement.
{"formula": "VMo4Rh5", "space_group": "Pmmm", "property": "Bader charges", "method": {"name": "r²SCAN, with Bader's analysis of the density", "program": "our DFT code", "known_error": "In our tests on over 100 crystals, our DFT code's and VASP's mean charges of an element differed by 0.01 e in the median, and by about 0.3 e at most, in perchlorates, where our DFT code's match a calculation with all the electrons."}, "notes": ["Sites are numbered by element in the order of the structure's list, and are given only where an element's atoms differ by 0.05 e or more.", "A Bader charge is not an oxidation state: in a salt it's usually smaller, and in an alloy it also counts how the atoms share the space.", "Our own script averages the atoms' charges, and gives any maximum of the density on a bond between two like atoms of a non-metal or metalloid to those atoms.", "Electrons between the atoms, as in an electride, count as an atom's unless the density has a maximum there."], "structure": {"cell": {"a": 2.724, "b": 3.858, "c": 13.591}, "sites": [["V", "1a", 0, 0, 0], ["Mo", "2q", 0, 0, 0.1972], ["Mo", "2q", 0, 0, 0.3982], ["Rh", "1h", 0.5, 0.5, 0.5], ["Rh", "2t", 0.5, 0.5, 0.0977], ["Rh", "2t", 0.5, 0.5, 0.2992]], "relaxed_in": "r²SCAN", "starting_structure": "a calculated one from the Alexandria database"}, "values": {"mean_charges_e": {"V": 1.03, "Mo": 0.66, "Rh": -0.74}, "charges_of_unlike_sites_e": {"Mo1": 0.64, "Mo2": 0.69, "Rh1": -0.68, "Rh2": -0.82, "Rh3": -0.69}, "mean_basin_volumes_Å3": {"V": 10.1, "Mo": 13.4, "Rh": 15.8}}, "ground_state": {"method": "r²SCAN", "program": "our DFT code", "energy_above_hull_meV_per_atom": 24, "magnetic_order": "none"}, "run_times": {"this_property": ["Our DFT code, r²SCAN single point with Bader charges (10 atoms, 630 k-points): 42 s on 4 vCPUs (AMD EPYC)."]}}